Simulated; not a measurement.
{"formula": "HgZr2I4", "space_group": "C2/m", "property": "effective masses", "method": {"name": "r²SCAN+rVV10 without spin–orbit coupling or phonons, as the bare bands' conductivity masses, averaged over each edge's carriers at 300 K", "program": "The DFT code and BoltzTraP2 26.3.1"}, "notes": ["A carrier's mass is the harmonic mean over directions.", "The distance to the next band is the least at one k-point, among the states within 0.1 eV of the edge.", "Spin–orbit coupling on its heavy atoms can change the masses markedly.", "Coordinates of k are in the reciprocal axes of the conventional cell."], "caution": "Some of these results are doubtful; see the notes after them.", "structure": {"cell": {"a": 19.229, "b": 3.74, "c": 6.851, "beta": 91.06}, "sites": [["Hg", "2a", 0, 0, 0], ["Zr", "4i", 0.2532, 0, 0.3136], ["I", "4i", 0.1344, 0, 0.5725], ["I", "4i", 0.334, 0, 0.9247]], "relaxed_in": "r²SCAN+rVV10", "starting_structure": "a calculated one from the Alexandria database"}, "values": {"electron_mass_mₑ": 0.89, "electron_masses_by_direction_mₑ": {"along b": 0.41, "at 23° from the normal to the ab plane": 1.4, "at 4° from [10−1]": 4.3}, "electron_density_of_states_mass_mₑ": 1.9, "effective_density_of_conduction_states_at_300_K_per_cm3": 6.4e+19, "conduction_bottom_at": "near k = (1, 0.13, −0.5)", "distance_to_the_next_conduction_band_eV": 0.87, "hole_mass_mₑ": 0.93, "hole_masses_by_direction_mₑ": {"at 11° from the normal to the ab plane": 0.59, "along b": 1.2, "at 11° from a": 1.4}, "hole_density_of_states_mass_mₑ": 1.4, "effective_density_of_valence_states_at_300_K_per_cm3": 4.2e+19, "valence_top_at": "near k = (0, 0.15, 0)", "distance_to_the_next_valence_band_eV": 0.28}, "ground_state": {"method": "r²SCAN+rVV10", "program": "dft", "energy_above_hull_meV_per_atom": 75, "magnetic_order": "none"}, "notes_on_the_results": {"notes": ["The gap of these bands, 0.36 eV, is well under HSE06's with spin–orbit coupling, 0.69, so their edges may be other states than the real ones, or have other shapes.", "The remaining notes are on the crystal's structure and ground state.", "The crystal's relaxation moved far from the starting structure.", "The crystal's strongest bonds, judged by their lengths, formed layers before its relaxation, and now form a three-dimensional network.", "In r²SCAN+rVV10, a gap as narrow as this crystal's is often half the real one, or less."], "on_the_method": {"known_error": "These bands' gap is far from HSE06's, which our tests don't cover, and a light band's mass can then be off by a factor of two or more."}}, "run_times": {"this_property": ["r²SCAN+rVV10 single point with band energies, 5 runs (7 atoms, 135 k-points): from 6 s (bands at 69 k-points) to 17 s (bands at 320 k-points) on 16 vCPUs (Intel Xeon), summing to 57 s.", "r²SCAN+rVV10 single point with band energies (7 atoms, 135 k-points, bands at 2 k-points): 12 s on 4 vCPUs (Intel Xeon).", "BoltzTraP2, band interpolation and Boltzmann transport (7 atoms, 3 bands, 574 irreducible k-points): 5 s on 4 vCPUs (AMD EPYC).", "Together these used 16 vCPU-minutes."]}}